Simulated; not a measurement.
{"formula": "NbNi6Al", "space_group": "P4/mmm", "property": "electron–phonon coupling and superconductivity", "method": {"name": "Harmonic phonons and their coupling to the electrons by linear response in r²SCAN, without spin–orbit coupling, and then the isotropic Eliashberg equations, with an assumed μ* of 0.13, the conventional value (arXiv:cond-mat/9604124), which we take at the phonons' root mean square energy", "program": "dft", "known_error": "In our tests on 39 superconductors it gave 0.3 to 5.5 times the measured transition temperature, and typically 1.3 times, on 20 its λ was typically 1.5 times the value inferred from experiment, and a few metals that hardly superconduct, or don't, got transitions of up to 12 K."}, "notes": ["The mesh of phonons stands for a supercell 13 Å wide. The electrons' smearing of 0.4 eV, with which the phonons were calculated, can hide a weak charge-density wave. For the sums over the Fermi surface, the phonons and their coupling were interpolated onto a much denser mesh.", "A transition temperature of zero means that none was found down to 0.1 K."], "caution": "Some of these results are doubtful; see the notes after them.", "values": {"electron_phonon_coupling_lambda": 0.07, "lambda_by_the_element_that_moves": {"Nb": 0.01, "Ni": 0.05, "Al": 0.01}, "three_lowest_branches_share_of_lambda_percent": 26, "most_strongly_coupled_share_of_the_zone_that_gives_half_of_lambda_percent": 21, "superconducting_temperature_K": 0.0, "superconducting_temperature_at_other_mu_star_K": {"0.10": 0, "0.16": 0}, "superconducting_temperature_anisotropic_K": 0.0, "sommerfeld_coefficient_with_phonon_enhancement_mJ_per_K2_per_mol_of_formula_units": 3.0, "states_of_both_spins_at_fermi_level_per_eV_per_atom": 0.15, "plasma_energy_eV": 2.2, "root_mean_square_fermi_speed_1e6_m_per_s": 0.38, "coupling_weighted_logarithmic_mean_phonon_energy_meV": 21, "coupling_weighted_root_mean_square_phonon_energy_meV": 25, "lambda_times_mean_square_phonon_energy_meV2": 43, "phonon_energy_below_which_half_of_lambda_lies_meV": 23, "highest_phonon_energy_meV": 43}, "structure": {"cell": {"a": 3.598, "c": 7.094}, "sites": [["Nb", "1a", 0, 0, 0], ["Ni", "1c", 0.5, 0.5, 0], ["Ni", "1d", 0.5, 0.5, 0.5], ["Ni", "4i", 0, 0.5, 0.2546], ["Al", "1b", 0, 0, 0.5]], "relaxed_in": "r²SCAN", "starting_structure": "a calculated one, made by putting other elements into a structure from the Materials Project or the Crystallography Open Database and relaxing it with the learned potential PET-OMat"}, "ground_state": {"method": "r²SCAN", "program": "dft", "energy_above_hull_meV_per_atom": 0, "magnetic_order": "none"}, "notes_on_the_results": {"notes": ["With an eighth of the points on the mesh for the Fermi surface, λ comes out within 1%. The full mesh's density of states is within 3% of the converged one. The phonons' own mesh wasn't refined. At q = (0, 0, 0.5), q = (0.5, 0, 0), q = (0.5, 0, 0.5) and q = (0.5, 0.5, 0) in the reciprocal axes of the cell that is given, where a distortion would double the primitive cell, the phonons are merely interpolated, so an instability there could be missed."]}, "run_times": {"this_property": ["r²SCAN single point, 2 runs (8 atoms): 5 s (100 k-points) and 17 s (968 k-points) on 4 vCPUs (Intel Xeon).", "r²SCAN relaxation (8 atoms, 432 k-points, 4 steps): 12 s on 4 vCPUs (Intel Xeon).", "r²SCAN DFPT electron–phonon coupling with its ground state, Boltzmann resistivity and Eliashberg equations (8 atoms, 486 k-points, 18-point q-mesh, 9,216-point fine k- and q-mesh): 80 min on 60 vCPUs (Intel Xeon).", "Together these used 80 vCPU-hours."]}}